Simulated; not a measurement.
{"formula": "LaS", "space_group": "Fm-3m", "property": "plasma frequency and Fermi velocity", "method": {"name": "r²SCAN+rVV10", "program": "The DFT code and BoltzTraP2 26.3.1", "known_error": "In our tests on 28 metals, its plasma frequencies missed the measured ones by 13% in the median and were mostly too high, most of all in the magnets Fe and FeSn, at 1.7 and 2.6 times the measured."}, "notes": ["BoltzTraP2 interpolated the bands from 145 irreducible k-points. The sums over the Fermi surface are at 300 K, without spin–orbit coupling. The plasma frequency is Drude's, unscreened. All electrons are taken to have one mean free path λ, which isn't calculated. Correlations that make electrons heavier are left out."], "values": {"plasma_frequency_eV": 5.98, "rms_fermi_velocity_1e5_m_per_s": 7.71, "resistivity_times_mean_free_path_1e-16_ohm_m2": 11.3}, "structure": {"cell": {"a": 5.866}, "sites": [["La", "4a", 0, 0, 0], ["S", "4b", 0.5, 0.5, 0.5]], "relaxed_in": "r²SCAN+rVV10", "starting_structure": "a measured one from the Crystallography Open Database"}, "ground_state": {"method": "r²SCAN+rVV10", "program": "dft", "energy_above_hull_meV_per_atom": 0, "magnetic_order": "none"}, "run_times": {"this_property": ["r²SCAN+rVV10 single point with band energies, 3 runs (2 atoms, 1,024 k-points): from 2 s (bands at 56 k-points) to 2 s (bands at 320 k-points) on 4 vCPUs (AMD EPYC), summing to 6 s.", "BoltzTraP2, band interpolation and Boltzmann transport, 2 runs (2 atoms, 3 bands): 9 s (56 irreducible k-points) and 9 s (145 irreducible k-points) on 4 vCPUs (AMD EPYC).", "Together these used 96 vCPU-seconds."]}}